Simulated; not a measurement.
{"formula": "KTlO", "space_group": "C2/m", "property": "surface energy and band edges", "of": {"face": "(0 0 1)", "termination": "Tl, with O at 0.39 Å beneath it as cut"}, "method": {"name": "r²SCAN on a slab, with HSE06 for the band edges that are marked so", "program": "dft", "known_error": "In our tests on ten faces, ionisation energies were on average 0.4 eV off in HSE06 and 0.8 in r²SCAN, and up to 1.1 and 1.7 too low (MgO), and seven faces' affinities 0.3 and 0.4 eV off on average, and up to 0.9 and 1.2; the surface energy is untested."}, "notes": ["Layers, chains or molecules can stay where the learned potential left them, with forces under the limit, so the outer atoms' moves are unsure.", "The cut breaks 8.5 Tl–O (2.34 Å) bonds per nm², for the two new faces together.", "The slab is bare and stoichiometric. A learned potential (PET-OMat) chose its cut and starting positions, from which r²SCAN relaxed it, with its middle held. A reconstruction may have been missed.", "The remaining notes are on the crystal's structure and ground state.", "The gap in r²SCAN is typically 20 to 30% too narrow, by our tests."], "structure": {"cell": {"a": 12.985, "b": 3.622, "c": 6.254, "beta": 106.86}, "sites": [["K", "4i", 0.1299, 0, 0.3473], ["Tl", "4i", 0.3621, 0, 0.1519], ["O", "4i", 0.2503, 0, 0.7837]], "relaxed_in": "r²SCAN", "starting_structure": "a measured one from the Crystallography Open Database", "slab": {"atoms": 24, "thickness_A": 23.9, "surface_cell": {"a": 3.62, "b": 6.74, "gamma": 74.4}}}, "values": {"surface_energy_J_per_m2": 0.36, "ionisation_energy_eV": 4.19, "electron_affinity_eV": 2.69, "ionisation_energy_hse06_eV": 4.36, "electron_affinity_hse06_eV": 2.5, "gap_at_face_eV": 1.5, "tensile_surface_stress_averaged_over_directions_N_per_m": 0.3, "outer_atoms_move_out_from_slab_middle_A": {"Tl": -0.14}}, "ground_state": {"method": "r²SCAN", "program": "dft", "energy_above_hull_meV_per_atom": 0, "magnetic_order": "none"}, "notes_on_the_results": {"notes": ["The values leave out spin–orbit coupling, which takes the crystal's gap from 1.50 to 1.48 eV, and can move both band edges.", "Another cut of this face gives 0.29 J/m²."]}, "run_times": {"this_property": ["The learned potential PET-OMat, first guess at the structure, which DFT may not use (6 atoms): 10 s on 4 vCPUs (Intel Xeon).", "The learned potential PET-OMat, screening and relaxations of candidate slabs, 3 runs (at most 128 atoms): from 46 s (1 face) to 2.5 min (15 faces) on 16 vCPUs (Intel Xeon), summing to 4.2 min.", "r²SCAN relaxation in a fixed cell, 8 runs (cell with vacuum): from 6 s (18 atoms, 15 k-points, 6 steps) to 37 s (42 atoms, 9 k-points, 4 steps) on 16 vCPUs, summing to 2.3 min.", "r²SCAN single point, 13 runs: from 6 s (6 atoms, 81 k-points) to 41 s (24 atoms, 18 k-points, cell with vacuum) on 4 vCPUs (Intel Xeon), summing to 5.2 min.", "r²SCAN single point, 2 runs (9 k-points, cell with vacuum): 11 s (30 atoms) and 26 s (42 atoms) on 16 vCPUs (Intel Xeon).", "r²SCAN single point with band energies, 4 runs (cell with vacuum): from 16 s (24 atoms, 24 k-points, bands at 26 k-points) to 37 s (42 atoms, 9 k-points, bands at 20 k-points) on 16 vCPUs (Intel Xeon), summing to 1.8 min.", "r²SCAN single point with band energies, 2 runs (6 atoms, bands at 1 k-point): 8 s (72 k-points) and 10 s (135 k-points) on 4 vCPUs (Intel Xeon).", "HSE06 single point with band energies (6 atoms, 135 k-points, bands at 4 k-points): 8 s on 16 vCPUs (AMD EPYC).", "HSE06 single point, 4 runs (cell with vacuum): from 12 s (18 atoms, 8 k-points) to 32 s (30 atoms, 4 k-points) on 16 vCPUs, summing to 1.8 min.", "Together these used 3.3 vCPU-hours.", "These runs were for 4 cuts of its faces together."]}}